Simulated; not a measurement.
{"formula": "CaLa2Mg2", "space_group": "Cmcm", "property": "relaxed structure and formation energy", "method": {"name": "r²SCAN", "program": "dft", "known_error": "On alloys and other crystals with few anions or none in our tests, it missed measured formation enthalpies by 0.05 eV per atom and volumes by 1.5% on average. Its competing phases and elements may have used any of our builds. Put on one zero, their energies agreed within 0.13 meV per atom in nine of ten, but about one magnetic run in fifty ended in another state."}, "notes": ["The hull is built from a list of measured and predicted phases of these elements, in the same method. Most of those were relaxed by a learned potential and then loosely by DFT, which in a few left the potential's cell as it was.", "The states at the Fermi level are averaged over about 0.1 eV.", "A label such as La1 counts that element's sites, in the structure's order.", "The formation energy is relative to fcc Ca, double hcp La and hcp Mg.", "Our list of phases has no other structure of this formula, so none was compared."], "caution": "Some of these results are doubtful; see the notes after them.", "structure": {"cell": {"a": 3.867, "b": 29.96, "c": 5.678}, "sites": [["Ca", "4c", 0, 0.1489, 0.25], ["La", "4c", 0, 0.7659, 0.25], ["La", "4c", 0, 0.9559, 0.25], ["Mg", "4c", 0, 0.3618, 0.25], ["Mg", "4c", 0, 0.5547, 0.25]], "relaxed_in": "r²SCAN", "before_relaxation": {"source": "a calculated one from the Alexandria database", "space_group": "Cmcm", "cell": {"a": 3.768, "b": 30.114, "c": 5.708}, "sites": [["Ca", "4c", 0, 0.1499, 0.25], ["La", "4c", 0, 0.7662, 0.25], ["La", "4c", 0, 0.956, 0.25], ["Mg", "4c", 0, 0.3623, 0.25], ["Mg", "4c", 0, 0.5551, 0.25]]}}, "values": {"formation_energy_eV_per_atom": -0.066, "energy_above_hull_meV_per_atom": 35, "cohesive_energy_eV_per_atom": 2.74, "band_gap_eV": 0.0, "states_at_fermi_level_per_eV_per_atom": 1.0, "unenhanced_sommerfeld_coefficient_mJ_per_K2_per_mol_of_atoms": 2.36, "density_g_per_cm3": 3.7, "volume_Å3_per_atom": 32.89, "magnetic_order": "ferromagnetic", "kind_of_order_is_decided_in_this_method": false, "net_moment_μB_per_formula_unit": 0.84, "dimensions_of_bonding": 3, "is_polar": false, "nearest_neighbours_Å": {"Ca–Mg": 3.42, "La–Mg": 3.42}, "neighbours": {"Ca": "6 Mg (2 at 3.42 and 4 at 3.45 Å), 4 La (2 at 3.82 and 2 at 4.00 Å) and 2 Ca at 3.87 Å", "La1": "2 Mg at 3.46 Å, 6 La (4 at 3.56 and 2 at 3.87 Å) and 4 Ca (2 at 3.82 and 2 at 4.00 Å) [anticuboctahedron]", "La2": "8 Mg (2 at 3.42, 4 at 3.45 and 2 at 3.54 Å) and 4 La (2 at 3.87 and 2 at 3.88 Å)", "Mg1": "4 La (2 at 3.42 and 2 at 3.46 Å) and 4 Ca at 3.45 Å", "Mg2": "2 Ca at 3.42 Å and 6 La (4 at 3.45 and 2 at 3.54 Å)"}, "shortest_distances_of_other_pairs_Å": {"Mg–Mg": 3.78}, "lowest_mixture_of_other_formulas": [{"formula": "CaLaMg2", "space_group": "Fm-3m", "share_of_atoms": 0.686, "formation_energy_eV_per_atom": -0.12, "structure_is_from": "the Materials Project"}, {"formula": "La4Mg", "space_group": "I4/mmm", "share_of_atoms": 0.286, "formation_energy_eV_per_atom": -0.065, "structure_is_from": "the Materials Project"}, {"formula": "Ca", "share_of_atoms": 0.029}], "energy_above_that_mixture_meV_per_atom": 35}, "notes_on_the_results": {"notes": ["DFT reaches this structure both by itself and after a learned potential has taken the relaxation's first steps. No distortion of lower symmetry was looked for, except any that an order of spins or orbitals brings, so the crystal may be unstable against one.", "The magnetic order is undecided, since the lowest states are too close to rank with confidence. DFT often gives a metal weak moments that the real one lacks, so this one's may not be real."]}, "run_times": {"relaxation_and_ground_state": ["The learned potential PET-MAD, first guess at the structure, which DFT may not use (10 atoms): 19 s on 4 vCPUs (AMD EPYC).", "r²SCAN single point, 7 runs (10 atoms): from 13 s (100 k-points, light settings) to 63 s (100 k-points, spin-polarised, light settings) on 4 vCPUs (AMD EPYC), summing to 4.0 min.", "r²SCAN single point, 11 runs (spin-polarised): from 14 s (10 atoms, 288 k-points, light settings) to 2.2 min (40 atoms, 72 k-points, light settings) on 16 vCPUs (AMD EPYC), summing to 7.5 min.", "r²SCAN relaxation, 2 runs (10 atoms, spin-polarised): 19 s (80 k-points, 4 steps) and 38 s (160 k-points, 6 steps) on 16 vCPUs (AMD EPYC).", "r²SCAN single point with band energies (10 atoms, 480 k-points, bands at 149 k-points, spin-polarised): 50 s on 16 vCPUs (AMD EPYC).", "Together these used 2.8 vCPU-hours."]}}